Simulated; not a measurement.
{"formula": "Ba2Fe2AlF11", "space_group": "P3_2", "property": "band gap", "method": {"name": "HSE06, without phonons or spin–orbit coupling", "program": "dft", "known_error": "In our tests on 44 magnetic insulators of 3d metals, HSE06 missed the measured gap, mostly an edge of absorption, by 0.7 eV on average, and was usually too wide."}, "notes": ["Excitations within a partly filled d shell can absorb light far below this gap.", "The remaining notes are on the crystal's structure and ground state.", "r²SCAN+U can choose the wrong magnetic order, or give one to a crystal that really has none."], "caution": "The crystal's structure or ground state is in some doubt; see the notes after the results.", "values": {"band_gap_eV": 4.0, "gap_type": "direct", "valence_top_at": "Γ", "conduction_bottom_at": "Γ", "least_direct_gap_eV": 4.0, "sizes_of_the_largest_moments_within_atomic_spheres_μB": {"Fe": 3.42}}, "structure": {"cell": {"a": 7.352, "c": 14.194}, "sites": [["Ba", "3a", 0.0085, 0.1377, 0], ["Ba", "3a", 0.1602, 0.5105, 0.5326], ["Fe", "3a", 0.0204, 0.6798, 0.1165], ["Fe", "3a", 0.439, 0.1385, 0.6095], ["Al", "3a", 0.4995, 0.1729, 0.1276], ["F", "3a", 0.0069, 0.7534, 0.9761], ["F", "3a", 0.0071, 0.6076, 0.2571], ["F", "3a", 0.0908, 0.421, 0.841], ["F", "3a", 0.1383, 0.0453, 0.8213], ["F", "3a", 0.1544, 0.3626, 0.3111], ["F", "3a", 0.1539, 0.5191, 0.0795], ["F", "3a", 0.296, 0.2385, 0.1409], ["F", "3a", 0.4118, 0.0711, 0.0152], ["F", "3a", 0.4131, 0.2709, 0.4639], ["F", "3a", 0.5498, 0.225, 0.7554], ["F", "3a", 0.5635, 0.2524, 0.2501]], "relaxed_in": "r²SCAN+U (U = 2.5 eV on Fe)", "starting_structure": "a calculated one from the Materials Project"}, "ground_state": {"method": "r²SCAN+U", "program": "dft", "energy_above_hull_meV_per_atom": 27, "band_gap_eV": 3.26, "magnetic_order": "ferrimagnetic", "kind_of_order_is_decided_in_this_method": false}, "notes_on_the_results": {"notes": ["Both edges belong to the minority spin.", "The valence bands are as high at A, to within 0.01 eV.", "The remaining notes are on the crystal's structure and ground state.", "The magnetic order is undecided, since the lowest states are too close to rank with confidence.", "The gap depends on the order: in r²SCAN+U and on the same k-points, another state, with opposed spins and no net moment, has a gap that is 0.09 eV wider."]}, "run_times": {"this_property": ["HSE06 single point with band energies (48 atoms, 9 k-points, bands at 7 k-points, spin-polarised): 4.7 min on 32 vCPUs (Intel Xeon)."]}}